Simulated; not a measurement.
{"formula": "Ba7TeSe5", "space_group": "Cmcm", "property": "magnetic ground state among collinear orders", "method": {"name": "r²SCAN+rVV10", "program": "dft", "known_error": "On metals with no moment on V to Ni or in an f shell in our tests, it told rightly whether a magnet has a net moment or is an antiferromagnet in 4 of 7, gave moments to 7 of 18 that have no magnetic order, and made weak magnets' moments several times too large. Its competing phases and elements may have used any of our builds. Put on one zero, their energies agreed within 0.13 meV per atom in nine of ten, but about one magnetic run in fifty ended in another state."}, "notes": ["The moments are spins alone, and a site's is that within a sphere whose radius is about 0.4 of its atom's shortest bond.", "A label such as Ba3 counts that element's sites, in the structure's order.", "The values leave out spin–orbit coupling."], "caution": "Some of these results are doubtful; see the notes after them.", "structure": {"cell": {"a": 4.685, "b": 15.407, "c": 27.681}, "sites": [["Ba", "4c", 0, 0.4664, 0.25], ["Ba", "8f", 0, 0.0897, 0.6051], ["Ba", "8f", 0, 0.1773, 0.1752], ["Ba", "8f", 0, 0.3632, 0.5347], ["Te", "4c", 0, 0.7953, 0.25], ["Se", "4a", 0, 0, 0], ["Se", "8f", 0, 0.2731, 0.0734], ["Se", "8f", 0, 0.456, 0.6423]], "relaxed_in": "r²SCAN+rVV10", "starting_structure": "a calculated one from the Alexandria database"}, "values": {"magnetic_order": "antiferromagnetic", "kind_of_order_is_decided_in_this_method": true, "net_moment_μB_per_formula_unit": 0.0, "site_moments_μB": {"Ba3": [0.04, -0.04]}, "list_of_orders": [{"order": "an opposed order", "energy_meV_per_magnetic_atom": -6.0}, {"order": "the ground state's order (spins opposed in all of the Ba3–Ba3 pairs at 4.69 Å and half at 10.23 Å)", "energy_meV_per_magnetic_atom": -5.9}, {"order": "spins opposed in none of the Ba3–Ba3 pairs at 4.69 Å, all of the Ba1–Ba3 pairs at 4.90 Å, all at 6.78 Å and none of the Ba3–Ba3 pairs at 10.23 Å", "energy_meV_per_magnetic_atom": -5.5}, {"order": "parallel spins", "energy_meV_per_magnetic_atom": 0}]}, "ground_state": {"method": "r²SCAN+rVV10", "program": "dft", "energy_above_hull_meV_per_atom": 37}, "notes_on_the_results": {"notes": ["By their coarse meshes of k-points, the list's energies can be several meV off.", "Spins are parallel out to 4.14 Å, and opposed in all of the Ba3–Ba3 pairs at 4.68 Å and in all at 6.25 Å. Each spin is spread over several atoms or lies between them. The spin density's absolute value adds up to 0.89 μB per formula unit, and the moments within atomic spheres, without their signs, to 0.09. The state that counts as parallel spins has a net moment of 0.96 μB per formula unit. DFT often gives a metal weak moments that the real one lacks, so this one's may not be real.", "This is the lowest state found from 17 collinear starts. The list's distances and energies, per magnetic atom, are from rougher runs with fewer k-points, on the structure relaxed from parallel spins. With the two compared states relaxed and with the full k-points, this state lies 6.6 meV per magnetic atom below parallel spins. Most of the moment lies outside the spheres of the atoms that count as magnetic, so these energies aren't couplings between those atoms' spins. The list leaves out the starts that lost their opposed spins, or that were compared only on other k-points, and some higher states. With the full k-points, the start that is lowest in the list ends 0.3 meV per magnetic atom above this order, before either is relaxed. The atoms that count as magnetic here are 2/7 of the Ba.", "Another opposed order of its spins, which wasn't relaxed, may lie as low, and would have somewhat different moments and bands."]}}